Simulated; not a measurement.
{"formula": "NiSO4·H2O", "space_group": "C2/c", "property": "relaxed structure and ground state", "method": {"name": "RPBE", "program": "dft", "in_general": "The crystal is relaxed with density functional theory in a plane-wave PAW code, using RPBE, a GGA functional, with spin. DFT starts from a learned potential's guess (PET-MAD or PET-OMat) where that lies near the starting structure, and from the starting structure too where the guess goes far. A few collinear magnetic orders are tried wherever a moment survives, and the relaxation keeps the starting symmetry unless such an order lowers it. All this is at 0 K, for perfectly ordered crystals, without zero-point energy, spin–orbit coupling, a Hubbard U or long-range dispersion forces."}, "structure": {"cell": {"a": 6.885, "b": 7.95, "c": 7.654, "beta": 115.37}, "sites": [["Ni", "4c", 0.25, 0.25, 0], ["H", "8f", 0.0884, 0.0498, 0.7072], ["S", "4e", 0, 0.417, 0.25], ["O", "4e", 0, 0.8763, 0.25], ["O", "8f", 0.0208, 0.3094, 0.0993], ["O", "8f", 0.1987, 0.4732, 0.84]], "relaxed_in": "RPBE", "starting_structure": "a measured one from the Crystallography Open Database", "before_relaxation": {"space_group": "C2/c", "cell": {"a": 6.804, "b": 7.618, "c": 7.399, "beta": 117.01}, "sites": [["Ni", "4c", 0.25, 0.25, 0], ["H", "8f", 0.065, 0.055, 0.706], ["S", "4e", 0, 0.4076, 0.25], ["O", "4e", 0, 0.8806, 0.25], ["O", "8f", 0.0178, 0.2977, 0.0953], ["O", "8f", 0.1995, 0.4789, 0.8445]]}}, "values": {"volume_Å3_per_atom": 10.51, "density_g_per_cm3": 3.03, "formation_energy_eV_per_atom": -0.974, "band_gap_eV": 1.59, "least_direct_gap_eV": 1.61, "magnetic_order": "antiferromagnetic", "net_spin_moment_μB_per_formula_unit": 0.0, "largest_atomic_spin_moment_μB": 1.62}, "measured": ["Measured at 113 K: a = 6.804 Å, b = 7.618 Å, c = 7.399 Å and β = 117.01° (Talla et al., American Mineralogist 105, 1472, 2020; COD 9017870). The relaxed volume is 10.8% larger. In the measured cell, the relaxed fractional coordinates put every atom but H within 0.10 Å of its measured place, and every H within 0.16 Å. A measured place of H is often rough, above all where it was found with X-rays, which hardly see H and put it too near the atom that it is bonded to."], "notes_on_the_results": {"notes": ["Relaxed NiSO₄·H₂O: space group C2/c, 18 atoms in the primitive cell, 10.51 Å³ per atom, 3.03 g/cm³", "Neighbours: Ni has 6 O (2 at 2.08, 2 at 2.10 and 2 at 2.19 Å) [NiO₆ octahedron, angles 87 to 93°]. H has 1 O at 1.00 Å, and faces 1 O at 1.76 Å (O–H···O 162°). S has 4 O (2 at 1.49 and 2 at 1.52 Å). O1 has 2 H at 1.00 Å (108° apart) and 2 Ni at 2.19 Å (Ni–O–Ni 126°). O2 has 1 S at 1.49 Å and 1 Ni at 2.08 Å (S–O–Ni 139°). O3 has 1 S at 1.52 Å and 1 Ni at 2.10 Å (S–O–Ni 130°). The shortest Ni–Ni distance is 3.90 Å.", "DFT ends in this structure both from the starting structure and from a learned potential's guess.", "Formation energy: −0.974 eV per atom, from ferromagnetic fcc Ni (space group Fm-3m), H₂ molecules, orthorhombic S₈ (space group Fddd) and O₂ molecules.", "Magnetism: antiferromagnetic, with no net moment. Spins are opposed in all of the Ni–Ni pairs at 3.90 Å and in all at 5.26 Å. The spins form alternating (100) layers, 3.1 Å apart. The moments within atomic spheres, whose radii are about 0.4 of each atom's shortest bond and so grow with it, are Ni ±1.62, O2 ±0.04, O3 ±0.03 μB.", "This is the lowest state found from ten collinear starts. On the structure relaxed from parallel spins, rougher runs with fewer k-points give the states these energies in meV per Ni, by the share of Ni–Ni pairs that are opposed: this order (all at 3.90 Å and all at 5.26 Å), −8.5; all at 3.90 Å and half at 5.26 Å, −8.1; all at 3.90 Å and none at 5.26 Å, −6.2; half at 3.90 Å and all at 5.26 Å, −4.9; parallel, 0. With the full k-points, and relaxed only where that promised a gain, this state lies 8.4 meV per Ni below parallel spins. Relaxing this order promised next to no gain, so its structure is the one to which the parallel start relaxed. The list leaves out further states, from −3.8 up.", "Band gap (RPBE): 1.59 eV, indirect. The least direct gap is 1.61 eV. That is in the zone of the magnetic cell, which is twice as large as the crystal's primitive cell and folds its bands."]}, "run_times": {"this_calculation": ["RPBE single point, 12 runs: from 5 s (18 atoms, 36 k-points, light settings) to 19 s (36 atoms, 21 k-points, spin-polarised, light settings) on 4 vCPUs (Intel Xeon), summing to 2.6 min.", "RPBE single point, 6 runs (spin-polarised): from 7 s (36 atoms, 24 k-points, light settings) to 18 s (36 atoms, 120 k-points) on 16 vCPUs, summing to 73 s.", "RPBE relaxation, 2 runs (18 atoms, spin-polarised, 9 steps): 7 s (36 k-points) and 21 s (63 k-points) on 16 vCPUs.", "RPBE single point with band energies, 2 runs (36 atoms, 120 k-points, spin-polarised): 28 s (bands at 45 k-points) and 38 s (bands at 77 k-points) on 16 vCPUs.", "Together these used 55 vCPU-minutes."]}}